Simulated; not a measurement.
{"formula": "Cs2TlMg2F7", "space_group": "I4/mmm", "property": "spin–orbit splittings at the band edges", "method": {"name": "r²SCAN with spin–orbit coupling", "program": "dft", "known_error": "In our tests on 11 semiconductors with no atom heavier than tellurium, r²SCAN's split-off energies were typically 5% under the measured ones (in Carrier and Wei, arXiv:cond-mat/0403409), while its gaps are usually too narrow, and its spin splittings have had only one test against measurement (Sakano et al., arXiv:1205.3005)."}, "notes": ["The bands, and so the gap, were made self-consistent with spin–orbit coupling, with no atom moved.", "The crystal has an inversion, which with time reversal keeps every level twofold, so no band's spins are split.", "Coordinates of k are in the reciprocal axes of the conventional cell.", "The remaining notes are on the crystal's structure and ground state.", "Without spin–orbit coupling, the gap in r²SCAN of a halide of Tl or Pb is typically about 10% too narrow.", "With spin–orbit coupling a gap in r²SCAN is usually too narrow, so it needn't be nearer the real one than the gap without."], "structure": {"cell": {"a": 4.135, "c": 22.938}, "sites": [["Cs", "4e", 0, 0, 0.1859], ["Tl", "2a", 0, 0, 0], ["Mg", "4e", 0, 0, 0.4125], ["F", "2b", 0, 0, 0.5], ["F", "4e", 0, 0, 0.3261], ["F", "8g", 0, 0.5, 0.0886]], "relaxed_in": "r²SCAN", "starting_structure": "a calculated one from the Alexandria database"}, "values": {"r²SCAN_gap_without_the_coupling_eV": 5.39, "r²SCAN_gap_with_the_coupling_eV": 5.06, "valence_top_at": "near k = (0.5, 0, 0.33)", "conduction_bottom_at": "near k = (0.5, 0, 0.33)", "valence_spin_splitting_meV": 0, "valence_spin_splitting_coefficient_α_eV_Å": 0, "conduction_spin_splitting_meV": 0, "conduction_spin_splitting_coefficient_α_eV_Å": 0}, "ground_state": {"method": "r²SCAN", "program": "dft", "energy_above_hull_meV_per_atom": 13, "magnetic_order": "none"}, "notes_on_the_results": {"notes": ["Without the coupling, neither edge is a threefold level that lies clear of the other bands, so no split-off energy is given."]}, "run_times": {"this_property": ["r²SCAN+SOC single point with band energies (12 atoms, 49 k-points, with a search for the band edges over many further k-points): 14 s on 16 vCPUs (Intel Xeon)."]}}